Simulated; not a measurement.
{"formula": "Ba3NbO6", "space_group": "P1", "property": "spontaneous polarisation and its reversal", "method": {"name": "r²SCAN, with a search for a non-polar structure from which the Berry phase could be followed, at 0 K", "program": "The DFT code, with our own scripts for that search", "known_error": "The error of these figures isn't known, since our tests against measurement counted no such run."}, "notes": ["Of six far references that were found, DFT was given only the one that a learned potential, PET-OMat, chose after relaxing each itself. No value here is the potential's.", "The search can miss a real ferroelectric, as in our tests it did NaNO₂, which reverses by turning its groups.", "The remaining notes are on the crystal's structure and ground state.", "Where the moments lie on non-metals, the gap in r²SCAN can be far narrower than a hybrid functional's.", "r²SCAN can choose the wrong magnetic order, or give one to a crystal that really has none."], "caution": "Some of these results are doubtful; see the notes after them.", "structure": {"cell": {"a": 6.105, "b": 6.125, "c": 6.422, "alpha": 61.35, "beta": 61.5, "gamma": 61.22}, "sites": [["Ba", "1a", 0, 0, 0], ["Ba", "1a", 0.2155, 0.2688, 0.2811], ["Ba", "1a", 0.4578, 0.5027, 0.5597], ["Nb", "1a", 0.7297, 0.7628, 0.754], ["O", "1a", 0.4335, 0.9141, 0.6162], ["O", "1a", 0.4518, 0.6162, 0.1041], ["O", "1a", 0.5121, 0.0171, 0.9593], ["O", "1a", 0.8624, 0.4571, 0.6536], ["O", "1a", 0.9048, -0.0029, 0.4729], ["O", "1a", 0.9976, 0.594, 0.9234]], "relaxed_in": "r²SCAN", "starting_structure": "a calculated one from the Alexandria database"}, "values": {"spontaneous_polarisation_μC_per_cm2": null, "switching_barrier_upper_bound_meV_per_atom": null, "polar_well_depth_upper_bound_meV_per_atom": null, "ideal_switching_field_upper_bound_MV_per_cm": null}, "ground_state": {"method": "r²SCAN", "program": "dft", "energy_above_hull_meV_per_atom": 93, "magnetic_order": "ferromagnetic", "kind_of_order_is_decided_in_this_method": false}, "notes_on_the_results": {"notes": ["This run failed a check, so its figures are only in these notes, as calculated, and aren't given as values. The non-polar structure that was found is so distant that, without a firm path to it, it says little of the polar well.", "No polarisation or barrier is given. The reference is a non-polar structure halfway to the reversed crystal, but it came out with no gap, or one under 0.15 eV, which in a magnet may be a failing of the calculation. Each atom is taken straight to a nearby place of its kind in the reversed copy, so routes on which a group turns far, and most on which layers slide, aren't tried.", "Relaxed with its symmetry held, the reference has space group P-1, and came out 27.9 meV per atom above the crystal.", "With its own axes and origin, it has a = 6.108 Å, b = 6.204 Å, c = 6.327 Å, alpha = 89.82°, beta = 61.42° and gamma = 60.73°, with Ba at 1a (0, 0, 0), Ba at 2i (0.4959, 0.7406, 0.2762), Nb at 1g (0, 0.5, 0.5), O at 2i (0.027, 0.2007, 0.6308), O at 2i (0.0667, 0.3276, 0.1879) and O at 2i (0.4391, 0.3358, 0.3352).", "The calculations for this reference didn't settle, so no depth is given for the polar well.", "The search found only far references, which take a large shear, or a shift of over 1.2 Å for some atom or 0.56 Å as a root mean square. A real crystal may well not switch by so long a route.", "The remaining notes are on the crystal's structure and ground state.", "The magnetic order is undecided, since the lowest states are too close to rank with confidence.", "The gap depends on the order: in r²SCAN and on the same k-points, another state, with opposed spins and no net moment, has a gap that is 0.05 eV wider."]}, "run_times": {"this_property": ["The learned potential PET-OMat, screening of polarisation-switching paths (10 atoms, 6 paths): 54 s on 4 vCPUs (AMD EPYC).", "r²SCAN relaxation, 3 runs (10 atoms, spin-polarised): from 15 s (6×6×6 k-mesh, 2 steps) to 25 s (60 k-points, 13 steps) on 16 vCPUs (AMD EPYC), summing to 64 s.", "r²SCAN single point (10 atoms, 8×8×8 k-mesh, spin-polarised): 32 s on 16 vCPUs (AMD EPYC).", "Together these used 29 vCPU-minutes."]}}